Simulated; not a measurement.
{"formula": "In2AlCrSe6", "space_group": "C2/c", "property": "magnetic ground state among collinear orders", "method": {"name": "r²SCAN", "program": "dft", "known_error": "On insulators without a U in our tests, it told rightly whether a magnet has a net moment or is an antiferromagnet in 124 of 135, missed measured ordered moments by 0.4 μB on average, and gave an order to 9 of 22 that really have none. Its competing phases and elements may have used any of our builds. Put on one zero, their energies agreed within 0.13 meV per atom in nine of ten, but about one magnetic run in fifty ended in another state."}, "notes": ["The moments are spins alone, and a site's is that within a sphere whose radius is about 0.4 of its atom's shortest bond.", "A label such as Se1 counts that element's sites, in the structure's order."], "caution": "Some of these results are doubtful; see the notes after them.", "structure": {"cell": {"a": 12.681, "b": 11.6, "c": 6.72, "beta": 99.46}, "sites": [["In", "8f", 0.179, 0.0975, 0.2906], ["Al", "4e", 0, 0.7494, 0.25], ["Cr", "4e", 0, 0.4159, 0.25], ["Se", "8f", 0.1055, 0.4165, 0.614], ["Se", "8f", 0.1176, 0.2788, 0.0874], ["Se", "8f", 0.1302, 0.1046, 0.6455]], "relaxed_in": "r²SCAN", "starting_structure": "a calculated one from the Alexandria database"}, "values": {"magnetic_order": "antiferromagnetic", "kind_of_order_is_decided_in_this_method": true, "net_moment_μB_per_formula_unit": 0.0, "site_moments_μB": {"Cr": [2.94, -2.94], "Se1": [0.07, -0.07], "Se2": [0.04, -0.04]}, "list_of_orders": [{"order": "the ground state's order (spins opposed in none of the Cr–Cr pairs at 3.89 Å and all at 7.70 Å)", "energy_meV_per_magnetic_atom": -1.8}, {"order": "spins opposed in none of the Cr–Cr pairs at 3.89 Å and half at 7.70 Å", "energy_meV_per_magnetic_atom": -0.9}, {"order": "parallel spins", "energy_meV_per_magnetic_atom": 0}, {"order": "spins opposed in 1/4 of the Cr–Cr pairs at 3.89 Å and half at 7.70 Å", "energy_meV_per_magnetic_atom": 4.7}, {"order": "spins opposed in all of the Cr–Cr pairs at 3.89 Å and all at 7.70 Å", "energy_meV_per_magnetic_atom": 24}]}, "ground_state": {"method": "r²SCAN", "program": "dft", "energy_above_hull_meV_per_atom": 78}, "notes_on_the_results": {"notes": ["By their coarse meshes of k-points, the list's energies can be several meV off.", "Spins are parallel out to 6.72 Å, and opposed in all of the Cr–Cr pairs at 7.70 Å and in all at 8.56 Å. The spins form alternating (100) layers, 6.3 Å apart.", "This is the lowest state found from 11 collinear starts. The list's distances and energies, per Cr, are from rougher runs with fewer k-points, on the structure relaxed from parallel spins. With the full k-points, and relaxed only where that promised a gain, this state lies 1.7 meV per Cr below parallel spins. Relaxing this order promised next to no gain, so its structure is the one to which the parallel start relaxed. The list leaves out further states, from +10.4 up.", "Without a U, the gap in r²SCAN of a compound with moments on an open d shell can be several times too narrow."]}}